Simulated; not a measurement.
{"reaction": "GaMe2(CH2Ph) → GaMe2 + CH2Ph", "what": "Loss of CH2Ph from (benzyl)dimethylgallium as a radical, in the gas", "ligands": {"Me": "methyl", "CH2Ph": "benzyl"}, "about": "Each species is calculated as one uncharged molecule in vacuum, in its lowest form found, whatever its form in a real solid, liquid or vapour. Molecules are chosen to fill series, and some have never been made.", "series": ["Loss of CH2Ph from MMe2(CH2Ph) as a radical, in the gas", "Loss of X from GaMe2X as a radical, in the gas"], "method": {"program": "The DFT code, in Gaussian basis sets, with all electrons and scalar relativity (X2C).", "structures": "Shapes, conformers and spins were searched with the learned potential OrbMol-v2. The lowest few of each spin were then relaxed in PBE0-D3(BJ), which also gave the harmonic vibrations. That used x2c-TZVPPall on C and H, and the energies' basis on other atoms.", "energies": "Single points on those structures, each with a search for lower electronic states, in x2c-TZVPPall (quadruple zeta from K on) with added diffuse functions, and with no counterpoise correction. Open shells are unrestricted, and so is a singlet where that lowers it. Each species has the spin that is lowest in ωB97M-V, which is the main method. ωB97M(2) is a double hybrid.", "CCSD(T)": "On restricted Hartree–Fock orbitals, in x2c-TZVPPall, plus MP2's change on going to x2c-QZVPPall with added diffuse functions. Hf to Hg instead have cc-pwCVTZ-PP and cc-pwCVQZ-PP, with core potentials. The valence is correlated, with any shells just under it, and the rest is frozen. It isn't extrapolated to a complete basis.", "thermal_terms": "An ideal gas at 1 bar, of rigid rotors with PBE0-D3(BJ)'s unscaled harmonic vibrations. The entropy of modes under about 100 cm⁻¹ is damped by Grimme's formula. Only one conformer counts, so entropies and free energies of floppy molecules are rough. All the methods share these terms, and the spin–orbit shift.", "charges_and_bond_orders": "Intrinsic charges and spin populations come from the DFT code's own form of intrinsic atomic orbitals, and bond orders are Wiberg–Mayer indices in similar orbitals.", "spin_orbit_coupling": "Only degenerate radicals' first-order lowering is counted, from their PBE0 orbitals, or for a free atom from the DFT code's built-in PBE atom."}, "check_against_measurements": "This reaction counts as unchecked, as the check had too few cases like it. On 36 measured main-group bond enthalpies (nearly all to H, halogens or alkyls, and none of them to Ga or In), ωB97M-V is off by a mean of 10 kJ/mol (3.1%), and passes the marks that were set beforehand.", "check_of_the_search": "Of 139 random reactions that were searched again, with 2.5 times the effort and other random starts, 0 of 263 species and 2 of 32 saddles came out over 4 kJ/mol lower. The largest fall in a barrier was 41 kJ/mol (13%). The reaction enthalpies moved by a mean of 0.1 kJ/mol (0.04%). That leaves out 1 whose repeat hadn't ended.", "products_less_reactants": {"enthalpy_at_298_K_kJ_per_mol": {"ωB97M-V": 265.3, "PBE0-D3(BJ)": 254.7, "r²SCAN-D4": 240.5, "ωB97M(2)": 273.1, "CCSD(T)": 272.1}, "agreement": "The 5 values agree on its sign. They span 33 kJ/mol, or 12% of ωB97M-V's.", "its_parts_kJ_per_mol": {"ωB97M-V electronic energy": 277.1, "spin–orbit shift": 0.0, "PBE0-D3(BJ) zero-point energy": -12.1, "heating to 298 K": 0.3}, "PBE0-D3(BJ)_entropy_at_298_K_J_per_mol_K": 172, "ωB97M-V_Gibbs_energy_at_1_bar_kJ_per_mol": {"298 K": 214, "500 K": 176, "700 K": 138}, "D3(BJ)_dispersion's_part_of_PBE0's_value_kJ_per_mol": 13.2}, "the_broken_bond_in_PBE0-D3(BJ)": {"ligand": "CH2Ph", "distances_Å": {"Ga–C": 1.989}, "bond_order": 0.78, "relaxed_force_constant_N_per_m": 206, "ligand's_intrinsic_charge_e": -0.33, "ligand's_Bader_charge_e": -0.46, "electronic_energy_to_part_the_unrelaxed_fragments_kJ_per_mol": 314, "their_relaxation_afterwards_kJ_per_mol": {"the rest": -2, "the ligand": -46}}, "ceilings_on_the_rate": {"method": "A rough ceiling, as no path was searched: the equilibrium constant, times the rate at which the two products would rejoin if every collision of hard spheres 5 Å across did so, and at most kT/h. A barrier to rejoining, a change of spin or the need to line up makes the real rate lower, perhaps by powers of ten. It's the forward rate alone, in the high-pressure limit, so a small molecule at a reactor's pressure can be far slower, and a surface far faster. The rates aren't checked against measurements, and an error of 10 kJ/mol changes one 8-fold at 300 °C. The methods share their entropies, whose error can be tenfold too, and isn't in the spread.", "200 °C": {"log10_of_the_rate_per_s": {"ωB97M-V": -10.2, "PBE0-D3(BJ)": -9.1, "r²SCAN-D4": -7.5, "ωB97M(2)": -11.1, "CCSD(T)": -11.0}, "spread_across_methods_in_powers_of_ten": 3.6, "in_ωB97M-V": {"set_by": "the products' parting", "ΔH_kJ_per_mol": 264, "log10_of_the_prefactor_of_exp(−ΔH/RT)_per_s": 18.9}}, "300 °C": {"log10_of_the_rate_per_s": {"ωB97M-V": -5.1, "PBE0-D3(BJ)": -4.1, "r²SCAN-D4": -2.8, "ωB97M(2)": -5.8, "CCSD(T)": -5.7}, "spread_across_methods_in_powers_of_ten": 3.0, "in_ωB97M-V": {"set_by": "the products' parting", "ΔH_kJ_per_mol": 263, "log10_of_the_prefactor_of_exp(−ΔH/RT)_per_s": 19.0}}, "400 °C": {"log10_of_the_rate_per_s": {"ωB97M-V": -1.4, "PBE0-D3(BJ)": -0.6, "r²SCAN-D4": 0.5, "ωB97M(2)": -2.0, "CCSD(T)": -1.9}, "spread_across_methods_in_powers_of_ten": 2.5, "in_ωB97M-V": {"set_by": "the products' parting", "ΔH_kJ_per_mol": 262, "log10_of_the_prefactor_of_exp(−ΔH/RT)_per_s": 18.9}}}, "species": [{"species": "GaMe2(CH2Ph)", "name": "(benzyl)dimethylgallium", "formula": "C9H13Ga", "spin": "singlet", "starts_relaxed": {"by the learned potential": 32, "by DFT, until clearly higher": 3}, "in_PBE0-D3(BJ)": {"bonds_to_the_centre": [{"ligand": "Me", "count": 2, "distances_Å": {"Ga–C": 1.961}, "bond_order": 0.88, "relaxed_force_constant_N_per_m": 228, "ligand's_intrinsic_charge_e": -0.3}, {"ligand": "CH2Ph", "count": 1, "distances_Å": {"Ga–C": 1.989}, "bond_order": 0.78, "relaxed_force_constant_N_per_m": 206, "ligand's_intrinsic_charge_e": -0.33}], "angles_degrees": {"C–Ga–C": [118, 119, 122]}, "centre's_charge_e": {"intrinsic": 0.93, "Bader": 1.31}, "dipole_moment_D": 0.73, "highest_filled_level_eV": -6.24, "orbital_gap_eV": 5.43, "zero_point_energy_kJ_per_mol": 497.3, "entropy_at_298_K_J_per_mol_K": 464, "strongest_harmonic_infrared_bands_[cm⁻¹,km/mol]": [[584, 33], [720, 40], [774, 126], [1081, 72], [3145, 31]], "atoms_Å": "Ga 0.000 0.000 0.000; C 1.138 0.872 1.338; H 1.304 1.922 1.090; H 2.103 0.378 1.448; H 0.631 0.846 2.306; C -1.676 0.800 -0.632; H -2.494 0.433 -0.006; H -1.898 0.516 -1.661; H -1.664 1.888 -0.557; C 0.336 -2.944 1.721; C -0.348 -3.596 2.734; C -1.679 -3.952 2.567; C -2.315 -3.649 1.372; C -1.631 -2.997 0.359; C -0.288 -2.635 0.508; C 0.424 -1.864 -0.550; H 1.376 -2.672 1.863; H 0.163 -3.829 3.661; H -2.213 -4.462 3.358; H -3.353 -3.924 1.225; H -2.139 -2.766 -0.571; H 1.498 -2.050 -0.532; H 0.033 -2.085 -1.543"}}, {"species": "GaMe2", "name": "dimethylgallium", "formula": "C2H6Ga", "spin": "doublet", "⟨S²⟩_in_ωB97M-V": 0.752, "starts_relaxed": {"by the learned potential": 16, "by DFT, until clearly higher": 1}, "in_PBE0-D3(BJ)": {"bonds_to_the_centre": [{"ligand": "Me", "count": 2, "distances_Å": {"Ga–C": 1.987}, "bond_order": 0.91, "relaxed_force_constant_N_per_m": 194, "ligand's_intrinsic_charge_e": -0.29}], "angles_degrees": {"C–Ga–C": [119]}, "centre's_charge_e": {"intrinsic": 0.59, "Bader": 0.81}, "centre's_intrinsic_spin_population": 0.76, "dipole_moment_D": 0.6, "highest_filled_level_eV": -4.92, "orbital_gap_eV": 3.0, "zero_point_energy_kJ_per_mol": 183.1, "entropy_at_298_K_J_per_mol_K": 323, "strongest_harmonic_infrared_bands_[cm⁻¹,km/mol]": [[501, 15], [542, 47], [774, 46], [3034, 21], [3117, 23]], "atoms_Å": "Ga 0.000 0.000 0.000; C -1.288 1.513 0.033; H -2.284 1.221 0.361; H -0.901 2.288 0.702; H -1.352 1.936 -0.973; C 1.880 0.365 -0.533; H 2.501 -0.528 -0.547; H 2.306 1.087 0.170; H 1.880 0.819 -1.527"}}, {"species": "CH2Ph", "name": "benzyl radical", "formula": "C7H7", "smiles": "[CH2]c1ccccc1", "spin": "doublet", "⟨S²⟩_in_ωB97M-V": 0.791}], "run_times": ["search over shapes, conformers and spins, with the learned potential OrbMol-v2, 3 runs (9 to 23 atoms): 27 to 153 s each on 4 vCPUs (AMD EPYC).", "PBE0-D3(BJ) relaxations and vibrations, in the DFT code (23 atoms): 569 s on 8 vCPUs (AMD EPYC).", "single points in four functionals, with PBE0's charges and bond orders, in the DFT code (23 atoms): 201 s on 8 vCPUs (AMD EPYC).", "PBE0-D3(BJ) relaxations and vibrations, in the DFT code, 2 runs (9 to 14 atoms): 87 to 91 s each on 4 vCPUs (AMD EPYC).", "single points in four functionals, with PBE0's charges and bond orders, in the DFT code, 2 runs (9 to 14 atoms): 61 to 86 s each on 4 vCPUs (AMD EPYC).", "CCSD(T) in a triple-zeta basis, and MP2 in a quadruple-zeta one, in the DFT code (23 atoms): 27 s on one H100.", "CCSD(T) in a triple-zeta basis, and MP2 in a quadruple-zeta one, in the DFT code (9 atoms): 42 s on 8 vCPUs (AMD EPYC).", "CCSD(T) in a triple-zeta basis, and MP2 in a quadruple-zeta one, in the DFT code (14 atoms): 287 s on 16 vCPUs (AMD EPYC).", "PBE0-D3(BJ) single points of the two unrelaxed fragments, in the DFT code (9 atoms): 11 s on 8 vCPUs (AMD EPYC)."]}